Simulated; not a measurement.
{"formula": "ZrCo6Ge6", "space_group": "P6/mmm", "property": "vacancy", "of": {"defect": "Zr vacancy", "charge": 0}, "method": {"name": "r²SCAN supercell, relaxed in a fixed cell", "program": "dft", "known_error": "In 25 pure metals the vacancy's energy was 0.3 eV from the measured one on average and up to 1.1 eV off; no alloy or metallic compound was checked, and of magnetic compounds only two oxides, whose O vacancies were 0.3 and 0.9 eV too high."}, "notes": ["It is in a supercell of 104 atoms that repeats every 10.0 Å.", "In the compound the chemical potential of Zr is at most its element's, and wherever it is lower, the vacancy costs less by as much.", "The remaining notes are on the crystal's structure and ground state.", "r²SCAN puts the magnetic metals Cr, Fe and Co too low in energy beside many of their compounds, so one that has been made can seem unstable, most of all where that element is among its competing phases."], "caution": "Some of these results are doubtful; see the notes after them.", "structure": {"cell": {"a": 5.021, "c": 7.684}, "sites": [["Zr", "1a", 0, 0, 0], ["Co", "6i", 0.5, 0, 0.2504], ["Ge", "2c", "1/3", "2/3", 0], ["Ge", "2d", "1/3", "2/3", 0.5], ["Ge", "2e", 0, 0, 0.3404]], "relaxed_in": "r²SCAN", "starting_structure": "a measured one from the Crystallography Open Database"}, "values": {"formation_energy_with_its_atom_put_in_its_element_eV": 1.6, "the_same_with_no_atom_moved_eV": 2.25, "element_as": "ω-Zr (space group P6/mmm, lower in r²SCAN than its usual form)", "change_of_net_moment_muB": 0.0}, "ground_state": {"method": "r²SCAN", "program": "dft", "energy_above_hull_meV_per_atom": 60, "magnetic_order": "none"}, "notes_on_the_results": {"notes": ["Relaxing moves the nearest atoms: 8 Ge by 0.07 to 0.27 Å inwards.", "A learned potential (PET-OMat) finds the crystal itself ready to distort, which may be its own error, so DFT started from the undistorted crystal. Other minima weren't looked for, and one may be lower."]}, "run_times": {"this_property": ["The learned potential PET-OMat, relaxations of a supercell with a vacancy (103 atoms, 1 defect position): 44 s on 16 vCPUs (Intel Xeon).", "r²SCAN relaxation in a fixed cell, 2 runs (18 k-points): 50 s (104 atoms, 4 steps) and 65 s (103 atoms, 6 steps) on 16 vCPUs (AMD EPYC).", "r²SCAN single point, 5 runs: from 14 s (13 atoms, 1,152 k-points) to 5.1 min (103 atoms, 144 k-points) on 16 vCPUs, summing to 10 min.", "r²SCAN single point (13 atoms, 144 k-points): 12 s on 4 vCPUs (AMD EPYC).", "Together these used 3.4 vCPU-hours.", "Its runs, timed or not, include those on the perfect crystal, but not any shared ones behind its element's energy."]}}